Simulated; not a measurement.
{"film": "amorphous InGaZnO₄", "defect": "one added F", "series": "Added F atoms in amorphous InGaZnO₄, from site to site", "method": "Plane-wave PAW DFT in our DFT code, at the one k-point (¼, ¼, ¼) and at the film's own fixed lattice. r²SCAN found the structures, with the middle of a smooth cutoff at 330 eV in the searches and then at 540 eV. HSE06, DD-PBE0 and HISS are single points at those structures, at 510 eV. DD-PBE0 has 1/ε∞ = 0.276 of exact exchange, by the film's calculated ε∞, and HISS is a double range-separated hybrid. An even number of electrons was relaxed without spin, and then tested for a lower magnetic state in r²SCAN, but not in the hybrids. \"HSE06, relaxed\" is no single point, but has each structure converged again in HSE06. At each charge DFT relaxed starting structures about the site. Where a first round of those gave a form of the wanted sort, with an even number of electrons, a learned potential proposed more. The lowest form of that sort was taken, which needn't be the lowest in the cell. Where hops were searched, it then settled, step by step, into any lower minimum that it reaches with its charge kept, either over less than 0.2 eV or, if that minimum is no hop away, by a way no higher than its lowest hop. The film wasn't annealed about it. Only the ion F⁻ was searched, between the film's atoms or in the place of an O that it pushes out. The first starts lay within about 3.5 Å of the chosen O, and were followed wherever they relaxed to. A formation energy has the Fermi level at the same method's conduction edge, counts F from ½F₂ at rest, and has Kumagai and Oba's correction for a charge's images. The edges are from a 2×2×2 mesh through Γ. Electrons that spread over more than a quarter of the atoms are the band's, and give no value. Atoms' charges and spins, lengths and harmonic wavenumbers are r²SCAN's, the last with all but the defect's own atoms held. A free energy adds the ideal gases, those atoms' modes and an O₂'s spin states, less the chosen O's three modes for each O of the film that those atoms include or replace, and no other change in the film's vibrations or edges. To see whether the glass itself had relaxed, each of r²SCAN's forms was undone and relaxed, which can miss a gain. A form one hop away wasn't, and may include one. It's the end of a hop that was recorded, and others may end lower. In, Ga and Zn count as bonded to O, F or N within 2.65, 2.35 and 2.5 Å, and to Cl within 0.35 more. Two anions are bonded within 2.1 Å, or 2.3 with Cl. A metal's count of O leaves out an added O₂. Its bond to O is broken or made if it passes that length by 0.15 Å on both sides. Coordinates are in Å from the middle of the defect's anions, or from the O that has most of a lone hole, as are a form's distances to the chosen site and to other forms. The film's change leaves out any atom that is added or taken out, with its bonds.", "film's_making": "The film is modelled by 8 cubic, periodic and stoichiometric cells of 168 atoms, with no surface and no hydrogen of their own. A learned potential cooled each from a melt, at 10 K/ps from 1,900 to 700 K, at no pressure. r²SCAN relaxed the cells to zero pressure, though a cube keeps a shear stress of about 1 GPa, and aged them: it put a vacancy (neutral, and +2) or a proton at each O, or a hydride beside each metal atom, relaxed, undid that and relaxed again, and kept any form that was over 0.04 eV lower with no O–O or metal–metal bond. A wider search can still find lower ones. A sputtered or ALD film isn't made so, and its structure may differ.", "known_errors": "At 30 sites of ten such defects in three compositions, r²SCAN's search was repeated with up to twice the starts and other random shakes. Of their 55 forms, 51 kept their energy within 0.05 eV. The other four differed by 0.3 to 0.5 eV (20 to 35% of r²SCAN's mean gap), two each way, so a search can miss a lower form. In cells four times as large, relaxed again in r²SCAN at the lower cutoff and with no new search, 55 formation energies moved by 0.13 eV, and 39 levels by 0.12 (root mean squares; both about 9% of that gap). Those of charged added O, of two holes and of two trapped electrons moved by up to 0.5. At the same structures, 16 r²SCAN levels differed in VASP by 0.04 eV, and 47 formation energies by 0.08 (root mean squares; 3 and 6% of that gap).", "lab_check": "No energy or level of this defect in an amorphous film was compared with a measurement, so those and their trends with composition are unchecked. In crystals, the enthalpies of making ZnF₂ and GaF₃ from their metals' oxides and F₂, with O₂ given off, were compared with measured ones, at 298 K and with r²SCAN's harmonic modes. HSE06's were 2.5% off (0.05 eV for each F; a root mean square), within our bar of 0.2 eV, r²SCAN's and DD-PBE0's 3%, and HISS's 6%. HSE06's gap of amorphous InGaZnO₄ is 21% under measured ones, and DD-PBE0's and HISS's are 8 to 9% over.", "cell": {"atoms": "In24 Ga24 Zn24 O96", "side_Å": 12.93, "film's_density_g/cm³": 5.84}, "site": "cell 1, site 98, an O that was chosen at random, apart from its cell's others", "cell's_gap_eV": {"r²SCAN": 1.29, "HSE06": 2.4, "DD-PBE0": 3.35, "HISS": 3.29, "HSE06, relaxed": 2.44}, "calculated_static_permittivity_in_the_correction": 13.1, "charges": [{"charge": "−1", "starting_structures": "45", "it_is": "a fluoride ion", "its_anions": [{"atom": "F", "its_metals_(and_how_many_O_each_has)": "Zn at 1.98 Å (4 O), In at 2.23 Å (4 O), Zn at 2.36 Å (4 O), Zn at 2.39 Å (4 O)", "Bader_charge_e": -0.8}], "from_the_chosen_site_Å": 5.11, "film's_change": {"furthest_move": "O by 0.59 Å", "move_over_0.5_Å": "1 O and 1 Zn", "bonds_broken": "1 In–O and 2 Zn–O", "bonds_made": "1 Ga–O and 2 Zn–O"}, "atoms_within_3.5_Å_xyz": "F 0.00 0.00 0.00; Zn -1.65 0.41 -1.02; In 1.23 0.34 -1.83; Zn 1.33 1.54 1.20; Zn 1.64 -1.48 0.91; O 1.80 1.90 -0.61; O 2.31 -1.09 -0.85; O -2.26 -1.43 -0.53; O -0.39 1.92 1.90; Ga -1.62 -1.97 1.17; O 1.79 -0.05 2.19; O -0.56 -0.24 -2.81; O 0.08 -2.72 0.93; O -1.21 2.23 -1.89; O -1.66 -0.87 2.66; O -3.08 1.41 -0.10", "its_own_atoms'_wavenumbers_cm⁻¹": [375, 296, 237], "formation_energy_eV": {"r²SCAN": -3.34, "HSE06": -3.35, "DD-PBE0": -3.8, "HISS": -4.0, "HSE06, relaxed": -3.39}, "of_which_the_images'_correction_in_r²SCAN_eV": 0.07, "to_add_for_a_free_energy_eV": {"against": "1 bar of F₂", "100 °C": 0.33}}], "notes": ["At charge −1, this is the form into which it settled while its hops were searched, 0.13 eV under the first search's lowest in r²SCAN.", "At charge −1, the film doesn't go back once the defect is undone, but in r²SCAN stays 0.10 eV over where it began."], "note_on_the_runs": "A run of rough relaxations has up to four, with the time of all and the steps of the longest.", "run_times": ["rough r²SCAN relaxations of a search, in our DFT code, 15 runs (168 to 169 atoms): 51 to 1,507 s each on 4 vCPUs (AMD EPYC, Intel Xeon).", "relaxations with a learned potential, and not DFT (169 atoms): 7 s on one shared H100.", "r²SCAN relaxation and single point, in our DFT code, 4 runs (168 to 169 atoms): 214 to 645 s each on 8 vCPUs (AMD EPYC, Intel Xeon).", "single points in HSE06, DD-PBE0, HISS, with the search for lower states, in our DFT code, 2 runs (169 atoms): 40 to 42 s each on one H100.", "HSE06 relaxation and single point, in our DFT code, 2 runs (169 atoms): 23 to 26 s each on one H100.", "r²SCAN force constants by finite differences, in our DFT code, 3 runs (168 to 169 atoms): 247 to 474 s each on 8 vCPUs (AMD EPYC, Intel Xeon).", "the molecule F₂ in each method, with its modes, in our DFT code (2 atoms): 120 s on 8 vCPUs (AMD EPYC).", "single points in HSE06, DD-PBE0, HISS, with the search for lower states, in our DFT code (168 atoms): 60 s on one H200.", "HSE06 relaxation and single point, in our DFT code (168 atoms): 20 s on one H200.", "single points in r²SCAN, HSE06, DD-PBE0, HISS, with the search for lower states, in our DFT code (168 atoms): 117 s on one H200.", "single points in HSE06, with the search for lower states, in our DFT code (168 atoms): 53 s on one H200."]}